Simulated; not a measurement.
{"formula": "CaPtGe2Si", "space_group": "I4mm", "property": "relaxed structure and formation energy", "method": {"name": "r²SCAN", "program": "dft", "known_error": "On alloys and other crystals with few anions or none in our tests, it missed measured formation enthalpies by 0.05 eV per atom and volumes by 1.5% on average. Its competing phases and elements may have used any of our builds. Put on one zero, their energies agreed within 0.13 meV per atom in nine of ten, but about one magnetic run in fifty ended in another state."}, "notes": ["A learned potential took the relaxation's first steps, and DFT finished it. No distortion of lower symmetry was looked for, except any that an order of spins or orbitals brings, so the crystal may be unstable against one.", "The values with spin–orbit coupling rest on a further run, with no atom moved. All the others leave it out.", "The hull is built from a list of measured and predicted phases of these elements, in the same method. Most of those were relaxed by a learned potential and then loosely by DFT, which in a few left the potential's cell as it was.", "In our tests the cohesive energies of 22 transition metals missed by 0.4 eV per atom on average, and a compound carries its elements' errors in proportion.", "The states at the Fermi level are averaged over about 0.1 eV.", "The formation energy is relative to fcc Ca, fcc Pt, diamond Ge and diamond Si.", "Our list of phases has no other structure of this formula, so none was compared."], "structure": {"cell": {"a": 4.371, "c": 9.938}, "sites": [["Ca", "2a", 0, 0, 0], ["Pt", "2a", 0, 0, 0.366], ["Ge", "4b", 0, 0.5, 0.2421], ["Si", "2a", 0, 0, 0.5997]], "relaxed_in": "r²SCAN", "before_relaxation": {"source": "a calculated one from the Open Quantum Materials Database", "space_group": "I4mm", "cell": {"a": 4.401, "c": 10.027}, "sites": [["Ca", "2a", 0, 0, 0], ["Pt", "2a", 0, 0, 0.3657], ["Ge", "4b", 0, 0.5, 0.2408], ["Si", "2a", 0, 0, 0.5989]]}}, "values": {"formation_energy_eV_per_atom": -0.613, "energy_above_hull_meV_per_atom": 77, "cohesive_energy_eV_per_atom": 4.65, "band_gap_eV": 0.0, "states_at_fermi_level_per_eV_per_atom": 0.3, "unenhanced_sommerfeld_coefficient_mJ_per_K2_per_mol_of_atoms": 0.7, "density_g_per_cm3": 7.15, "volume_Å3_per_atom": 18.98, "magnetic_order": "none", "formation_energy_with_spin_orbit_eV_per_atom": -0.608, "band_gap_with_spin_orbit_eV": 0.0, "states_at_fermi_level_with_spin_orbit_per_eV_per_atom": 0.28, "dimensions_of_bonding": 3, "is_polar": true, "nearest_neighbours_Å": {"Pt–Si": 2.32, "Pt–Ge": 2.51, "Ca–Si": 3.25}, "neighbours": {"Ca": "4 Si at 3.25 Å, 8 Ge (4 at 3.25 and 4 at 3.37 Å) and 4 Pt at 3.37 Å", "Pt": "1 Si at 2.32 Å, 4 Ge at 2.51 Å and 4 Ca at 3.37 Å", "Ge": "2 Pt at 2.51 Å, 2 Si at 2.60 Å, 4 Ge at 3.09 Å and 4 Ca (2 at 3.25 and 2 at 3.37 Å) [distorted cuboctahedron]", "Si": "1 Pt at 2.32 Å, 4 Ge at 2.60 Å and 4 Ca at 3.25 Å"}, "lowest_mixture_of_other_formulas": [{"formula": "CaPtGeSi", "space_group": "Cmcm", "share_of_atoms": 0.8, "formation_energy_eV_per_atom": -0.863, "structure_is_by_analogy": true}, {"formula": "Ge", "share_of_atoms": 0.2}], "energy_above_that_mixture_meV_per_atom": 77}, "notes_on_the_results": {"notes": ["No moments survive from a start with parallel spins."]}, "run_times": {"relaxation_and_ground_state": ["The learned potential PET-MAD, first guess at the structure, which DFT may not use (5 atoms): 11 s on 4 vCPUs (AMD EPYC).", "r²SCAN single point, 4 runs (5 atoms): from 6 s (400 k-points, light settings) to 12 s (972 k-points) on 4 vCPUs (AMD EPYC), summing to 32 s.", "r²SCAN relaxation (5 atoms, 400 k-points, 4 steps): 11 s on 4 vCPUs (AMD EPYC).", "r²SCAN single point with band energies (5 atoms, 512 k-points, bands at 199 k-points): 22 s on 4 vCPUs (AMD EPYC).", "r²SCAN single point with density of states (5 atoms, 243 k-points, 1,944-point k-mesh for the density of states): 14 s on 4 vCPUs (AMD EPYC).", "r²SCAN+SOC single point with density of states (5 atoms, 243 k-points, 1,944-point k-mesh for the density of states): 13 s on 16 vCPUs (AMD EPYC).", "Together these used 9.5 vCPU-minutes."]}}